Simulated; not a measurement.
{"formula": "Mn3Cr3V2O16", "space_group": "P1", "property": "effective masses", "method": {"name": "r²SCAN+U without spin–orbit coupling or phonons, as the bare bands' conductivity masses, averaged over each edge's carriers at 300 K", "program": "The DFT code and BoltzTraP2 26.3.1"}, "notes": ["A carrier's mass is the harmonic mean over directions.", "The distance to the next band is the least at one k-point, among the states within 0.1 eV of the edge.", "A density-of-states mass is that of one band with both spins which would hold as many carriers.", "The moments are held in their order, which a real crystal may have lost at 300 K. Another order, even of nearly the same energy, can halve or double a heavy mass.", "Values are capped at 50 mₑ. A heavier mass is only rough, and the interpolation's noise can make it far too light.", "These masses can depend strongly on the U, and with the same U two codes differed by a quarter in one of our tests. Real carriers in such a crystal may hop as small polarons, which are left out.", "Coordinates of k are in the reciprocal axes of the conventional cell.", "The remaining notes are on the crystal's structure and ground state.", "In our tests on oxides, the gap in r²SCAN with a U missed measured ones by 0.5 eV on average, and was about as often too wide as too narrow.", "r²SCAN+U can choose the wrong magnetic order, or give one to a crystal that really has none."], "caution": "Some of these results are doubtful; see the notes after them.", "structure": {"cell": {"a": 5.753, "b": 5.76, "c": 8.729, "alpha": 89.15, "beta": 89.69, "gamma": 60.43}, "sites": [["Mn", "1a", 0, 0, 0], ["Mn", "1a", 0.1724, 0.1834, 0.5055], ["Mn", "1a", 0.6616, 0.1825, 0.5049], ["Cr", "1a", 0.0135, 0.505, 0.0155], ["Cr", "1a", 0.4909, 0.5141, 0.9985], ["Cr", "1a", 0.6622, 0.6924, 0.5028], ["V", "1a", 0.1661, 0.6904, 0.2945], ["V", "1a", 0.5014, 0.0072, 0.7931], ["O", "1a", 0.0049, 0.0076, 0.3866], ["O", "1a", 0.0087, 0.5279, 0.3871], ["O", "1a", 0.1493, 0.6821, 0.8907], ["O", "1a", 0.1859, 0.1667, 0.888], ["O", "1a", 0.3003, 0.8273, 0.1258], ["O", "1a", 0.3029, 0.3942, 0.1348], ["O", "1a", 0.3478, 0.8825, 0.6303], ["O", "1a", 0.3535, 0.3101, 0.6263], ["O", "1a", 0.4815, 0.5282, 0.3841], ["O", "1a", 0.4916, 0.033, 0.3923], ["O", "1a", 0.6579, 0.1695, 0.8855], ["O", "1a", 0.6581, 0.6973, 0.8836], ["O", "1a", 0.7834, 0.8832, 0.6294], ["O", "1a", 0.8358, 0.3433, 0.6035], ["O", "1a", 0.8378, 0.34, 0.0945], ["O", "1a", 0.8757, 0.8253, 0.1307]], "relaxed_in": "r²SCAN+U (U = 1.7 eV on Mn, 1 eV on Cr and 1 eV on V)", "starting_structure": "a calculated one from the Alexandria database"}, "values": {"electron_mass_mₑ": 13, "electron_masses_by_direction_mₑ": {"at 4° from a": 5.8, "at 4° from the normal to the ac plane": 17, "along c": "over 50"}, "electron_density_of_states_mass_mₑ": 6.8, "effective_density_of_conduction_states_at_300_K_per_cm3": 4.4e+20, "conduction_bottom_at": "zone-boundary point k = (0, 0, 0.5)", "distance_to_the_next_conduction_band_of_its_spin_eV": 0.4, "distance_to_the_conduction_bottom_of_the_other_spin_eV": 0.93, "hole_mass_mₑ": 8.2, "hole_masses_by_direction_mₑ": {"at 12° from the normal to the ac plane": 5.1, "at 12° from a": 8.3, "at 4° from c": 20}, "hole_density_of_states_mass_mₑ": 8.6, "effective_density_of_valence_states_at_300_K_per_cm3": 6.4e+20, "valence_top_at": "zone-boundary point k = (0.5, 0, −0.5)", "distance_to_the_next_valence_band_of_its_spin_eV": 0.04, "distance_to_the_valence_top_of_the_other_spin_eV": 1.28}, "ground_state": {"method": "r²SCAN+U", "program": "dft", "energy_above_hull_meV_per_atom": 99, "magnetic_order": "ferromagnetic"}, "notes_on_the_results": {"notes": ["Electrons, whose edge lies at the zone-boundary point k = (0, 0, 0.5): 5.81 mₑ at 4° from a, 16.9 at 4° from the normal to the ac plane and 580 along c, with a harmonic mean of 12.9. Their density-of-states mass, that of one band with both spins which would hold as many carriers as all their valleys do, is 6.77 mₑ. At the edge's own wavevector, the next band of its spin lies 0.47 eV higher. Among the states within 0.1 eV of the edge, that vertical distance falls to about 0.40 eV. The other spin's edge lies about 0.93 eV higher.", "HSE06 puts the conduction bottom at Γ, so the electrons' masses may differ from these.", "The gap of these bands, 0.59 eV, is well under HSE06's, 1.94, but HSE06 can overstate the gaps of such compounds, so either may be the nearer.", "The real crystal may be a metal, without these band edges."], "on_the_method": {"known_error": "We have no test on magnets or on bands as narrow as its electrons' and holes', whose masses depend strongly on the functional and the U, and whose real carriers often hop as small polarons."}}, "run_times": {"this_property": ["r²SCAN+U single point with band energies, 5 runs (24 atoms, 196 k-points, spin-polarised): from 77 s (bands at 58 k-points) to 2.9 min (bands at 320 k-points) on 16 vCPUs (AMD EPYC), summing to 11 min.", "BoltzTraP2, band interpolation and Boltzmann transport (24 atoms, 8 bands, 436 irreducible k-points): 10 s on 4 vCPUs (AMD EPYC).", "Together these used 3.1 vCPU-hours."]}}